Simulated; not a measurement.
{"formula": "PtS2Cl8", "space_group": "P2_1/c", "property": "spin–orbit splittings at the band edges", "method": {"name": "r²SCAN with spin–orbit coupling", "program": "dft", "known_error": "In our tests on 11 semiconductors with no atom heavier than tellurium, r²SCAN's split-off energies were typically 5% under the measured ones (in Carrier and Wei, arXiv:cond-mat/0403409), while its gaps are usually too narrow, and its spin splittings have had only one test against measurement (Sakano et al., arXiv:1205.3005)."}, "notes": ["The bands, and so the gap, were made self-consistent with spin–orbit coupling, with no atom moved.", "The crystal has an inversion, which with time reversal keeps every level twofold, so no band's spins are split.", "Coordinates of k are in the reciprocal axes of the conventional cell.", "The remaining notes are on the crystal's structure and ground state.", "In a crystal of molecules, the gap in r²SCAN+rVV10 was typically 35 to 45% narrower than by G₀W₀ in our tests."], "structure": {"cell": {"a": 6.214, "b": 7.058, "c": 12.343, "beta": 99.45}, "sites": [["Pt", "2a", 0, 0, 0], ["S", "4e", 0.2995, 0.2098, 0.0211], ["Cl", "4e", 0.1661, 0.6035, 0.3543], ["Cl", "4e", 0.2191, 0.0754, 0.415], ["Cl", "4e", 0.2555, 0.6683, 0.6226], ["Cl", "4e", 0.3044, 0.1635, 0.6668]], "relaxed_in": "r²SCAN+rVV10", "starting_structure": "a measured one from the Crystallography Open Database"}, "values": {"r²SCAN_gap_without_the_coupling_eV": 2.1, "r²SCAN_gap_with_the_coupling_eV": 2.07, "valence_top_at": "near k = (0.25, 0, −0.17)", "conduction_bottom_at": "Γ", "valence_spin_splitting_meV": 0, "valence_spin_splitting_coefficient_α_eV_Å": 0, "conduction_spin_splitting_meV": 0, "conduction_spin_splitting_coefficient_α_eV_Å": 0}, "ground_state": {"method": "r²SCAN+rVV10", "program": "dft", "energy_above_hull_meV_per_atom": 0, "magnetic_order": "none"}, "notes_on_the_results": {"notes": ["Without the coupling, neither edge is a threefold level that lies clear of the other bands, so no split-off energy is given."]}, "run_times": {"this_property": ["r²SCAN single point (22 atoms, 24 k-points): 17 s on 4 vCPUs (AMD EPYC).", "r²SCAN single point (22 atoms, 72 k-points): 10 s on 16 vCPUs (AMD EPYC).", "r²SCAN single point with band energies, 4 runs (22 atoms, 24 k-points): from 7 s (bands at 10 k-points) to 13 s (bands at 55 k-points) on 16 vCPUs (AMD EPYC), summing to 40 s.", "r²SCAN+SOC single point with band energies (22 atoms, 24 k-points, with a search for the band edges over many further k-points): 26 s on 16 vCPUs (AMD EPYC).", "Together these used 21 vCPU-minutes."]}}